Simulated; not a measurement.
{"formula": "CaY2ZrO6", "space_group": "R3", "property": "point defect", "of": {"defect": "Gd on Ca's site"}, "method": {"name": "HSE06 supercell at one k-point, with the atoms held where r²SCAN left them after a search in PBEsol, and corrected for its size, with the 4f electrons of Gd held in the core, as many as Gd³⁺ has", "program": "VASP 6.6.1, with our DFT code for the band gap and the permittivities, and pydefect 0.10.1 for the correction", "known_error": "This sort of defect wasn't checked systematically, but donors' levels deeper than 0.1 eV were 0.3 eV from measured ones on average, and anion vacancies' 0.5 eV; any level at which the 4f shell of Gd gains or loses an electron is missing, and so is any charge that needs one."}, "notes": ["Charges from +1 to −3 were calculated, in a supercell of 60 atoms whose images lie 10.0 Å apart. There, at one mean-value k-point, away from Γ, VASP relaxed 20 defect structures with PBEsol, and then, with r²SCAN, the best at each charge that the defect held. A relaxation stops, often at its first step in the second functional, once it is predicted to gain under 4 meV more in the first or 8 meV in the second, and that gain is counted. One that runs out of steps may have up to 50 meV left. The size correction (after Kumagai and Oba) uses a static permittivity of 14.8 to 15.3 by axis.", "Only the nearest neighbours are listed, so longer bonds may be left out.", "The remaining notes are on the crystal's structure and ground state.", "The gap in r²SCAN is typically 20 to 30% too narrow, by our tests."], "caution": "Some of these results are doubtful; see the notes after them.", "structure": {"cell": {"a": 5.707, "c": 14.949}, "sites": [["Ca", "3a", 0, 0, 0], ["Y", "3a", 0, 0, 0.2188], ["Y", "3a", 0, 0, 0.7207], ["Zr", "3a", 0, 0, 0.5086], ["O", "9b", 0.01, 0.3697, 0.7807], ["O", "9b", 0.0586, 0.6748, 0.2741]], "relaxed_in": "r²SCAN", "starting_structure": "a calculated one from the Alexandria database"}, "values": {"host_band_gap_eV": 6.23, "stable_charges": null, "transition_levels": [{"charges": "+1/0", "above_valence_band_eV": null, "below_conduction_band_eV": null}, {"charges": "0/-2", "above_valence_band_eV": null, "below_conduction_band_eV": null}]}, "ground_state": {"method": "r²SCAN", "program": "our DFT code", "energy_above_hull_meV_per_atom": 43, "magnetic_order": "none"}, "notes_on_the_results": {"notes": ["VASP then ran HSE06 on four of the defect's structures and on the perfect cell, with the atoms held. Those are the states that were stable in r²SCAN or might become so, and the hybrid hasn't tested any other charge. The valence-band top is the perfect cell's highest level, moved by r²SCAN's step from its k-point to the true top, and the gap of 6.2 eV is HSE06's by our DFT code.", "As the Fermi level rises through the gap, the defect's charge seems to go from +1 to 0, then −2. (+1/0) isn't settled: at a charge of 0, the study in r²SCAN, with self-interaction taken out, traps its electron, and the hybrid binds it less than that study does, and by under 0.6 eV if at all, on a structure from that study. (0/−2) isn't settled: at a charge of 0, the study in r²SCAN, with self-interaction taken out, traps its electron, and the hybrid binds it less than that study does, and by under 0.6 eV if at all, on a structure from that study. The charge of −2 may not be stable at all, since the state at a charge of 0 may lie lower.", "Counting from the valence-band top, the study from r²SCAN's energies, in the same gap, has (+1/0) at 5.35 eV; (0/−2) unsettled at 6.01 eV. That study's energy at a charge of 0 isn't plain r²SCAN's, whose self-interaction tends to spread a carrier. The trapped electron's energy is taken from its orbital, as calculated in the same structure without that carrier.", "At a charge of +1, it has 6 O at 2.24 to 2.40 Å, where Ca had 6 O at 2.29 to 2.46 Å. At a charge of −2, with one unpaired electron and 61% of the atoms' spin on one Zr, it has 6 O at 2.23 to 2.70 Å, where Ca had 6 O at 2.29 to 2.46 Å, and lies 0.3 Å off the site.", "With self-interaction taken out, the study in r²SCAN traps an electron 0.88 eV from the conduction-band bottom, at a charge of 0. Methods can differ by half an eV or more on such a carrier, even on one structure.", "The 4f electrons of Gd are held in the core, so any band edge, level or trapping that they would bring is left out. At a charge of −1 the extra electrons spread widely from each of the search's usual starting structures that settled in PBEsol, whose conduction band lies too low. A DX centre isn't ruled out.", "These further numbers aren't settled. A state at a charge of 0 isn't counted, since a carrier is bound less than in r²SCAN with its self-interaction taken out. If it is counted, then by HSE06's own states, at +1, 0, −2 and −3, (+1/0) lies 0.40 eV below the conduction-band bottom, and (0/−2) lies 0.32 eV below the conduction-band bottom.", "HSE06 often makes so wide a gap too narrow, by a few tenths of an eV or, in the widest, by over 2 eV, so levels may lie further from one edge or both than is given, and one just inside the true gap may be missed."]}, "run_times": {"this_property": ["Our DFT code, r²SCAN single point (10 atoms, 4×4×4 k-mesh): 6 s on 4 vCPUs (AMD EPYC).", "Our DFT code, HSE06 single point with band energies (10 atoms, 50 k-points, bands at 6 k-points): 74 s on 16 vCPUs (AMD EPYC).", "Our DFT code, r²SCAN single point with band energies (10 atoms, 5×5×5 k-mesh, bands at 4 k-points): 5 s on 4 vCPUs (AMD EPYC).", "Our DFT code, r²SCAN DFPT Γ-point phonons, permittivity and Born charges with their ground state (10 atoms, 4×4×4 k-mesh, further k-points of its own for the field's response): 19 s on 16 vCPUs (AMD EPYC).", "pydefect, finite-size charge corrections, 31 runs: 2 to 3 s each on 4 vCPUs, summing to 69 s.", "Its runs, timed or not, include those on the perfect crystal, and the semilocal search for the defect's structures."]}}